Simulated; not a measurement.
{"material": "amorphous Ta₀.₆Si₀.₄O₂.₃ on Ge", "family": "amorphous insulators on silicon, germanium and other cubic channels", "design": {"channel": "Ge", "host": "Ta", "guest": "Si", "share": 0.4, "nitrogen": 0}, "what": "one periodic stack of amorphous Ta₀.₆Si₀.₄O₂.₃ and Ge(001), with two interfaces", "formula": "Ta24Ge88O108Si16", "method": "A stack is periodic, with two abrupt interfaces on Ge(001), and has no native oxide, interlayer, hydrogen or fixed charge. The insulator has just enough extra anions to take the electrons of the faces' cut bonds. The insulator was melted and quenched between the faces by the learned potential PET-MAD, with every mass set to 25 u, under restraints that keep the channel whole, its back bonds free of anions, the anions apart and the film unpolarised. Then r²SCAN relaxed it for up to about eight steps at one k-point, with the channel's inner planes held, and lined up the two sides by the potentials at their atoms. The insulator's edges are medians over 6 cells of the glass alone, which PET-MAD quenched and r²SCAN relaxed. They are from PBE0 with 1/ε∞ of exact exchange, in one snapshot of PET-MAD's zero-point and 300 K vibrations. The channel's edges are HSE06's at r²SCAN's lattice, with the valence edge raised as spin–orbit coupling raises r²SCAN's. The code is our DFT code, but for the channel's lattice and spin–orbit shift and the glass's ε∞, which are VASP's.", "check_against_measurements": {"summary": "This method failed its check, against internal photoemission from one group on 12 channels and photoemission from seven groups on silicon. Between channels, a change in the insulator's conduction edge over the channel's valence edge was 0.68 eV off (root mean square), where 0.5 was allowed and predicting no change gives 0.70. A change of insulator was 0.69 eV off for electrons, against 0.64, and 0.87 for holes, against 0.92. Without silica, both were about twice as far off as predicting no change. Against internal photoemission, the conduction edges of insulators other than silica lay 0.5 eV too low on silicon, on average, and 0.5 eV too high on germanium. Barriers for holes were 0.7 eV too high on average, and Al₂O₃'s and HfO₂'s on silicon 0.9 to 2.3 eV too high. Nine of the alloy channels weren't compared, SiGe among them. The channel's gap, which the barrier for electrons subtracts, is unchecked, as are the density, the permittivity and the bonds.", "properties": {}}, "caveats": ["The potential feels no long-range field, and it sets where the ions near the interface end up, and so the interface's dipole. Melting eight pairs again in r²SCAN moved their mean barriers by up to 0.7 eV, and the standard errors leave that out.", "A stack has a gap if r²SCAN gives it over 0.3 eV at its one k-point. The others are averaged in, and the mean is unsound if they are the majority.", "By our own rule, a cell is partly crystallised if its cations' strongest Bragg peak is over half a perfect crystal's. Glassy ones have 0.15 to 0.4 of it, and some lie between.", "The hybrid's gaps of these glasses can miss those of real films by about 2 eV either way. Silica's is 9.9 eV against a measured 8.9 (Afanas'ev and Stesmans, 2000)."], "this_stack": {"electron_barrier_ev": 2.199, "hole_barrier_ev": 3.56, "r2scan_gap_at_one_k_point_ev": 0.995}, "mean_of_all_stacks": {"electron_barrier_ev": 2.272, "hole_barrier_ev": 3.49, "percent_with_a_gap": 100.0}, "partly_crystallised": false, "strongest_bragg_peak_of_the_cations": 0.209, "mean_atom_of_the_channel_faces": {"bonds_to_insulator_anions": 2.062, "bonds_to_insulator_cations": 0.0, "bonds_along_the_face": 0.125, "share_with_under_four_bonds": 0.0}, "largest_force_left_ev_angstrom": 0.631, "quench_ps": 13.8, "structure_from_learned_potential": {"lattice_angstrom": [[11.361, 0.0, 0.0], [0.0, 11.361, 0.0], [0.0, 0.0, 34.292]], "sites_fractional": [["Ge", 0.9893, 0.9712, 0.4091], ["Ge", 0.2416, 0.2422, 0.4296], ["Ge", 0.0322, 0.5286, 0.4053], ["Ge", 0.225, 0.7473, 0.407], ["Ge", 0.5806, 0.0618, 0.4286], ["Ge", 0.7363, 0.2159, 0.4134], ["Ge", 0.4493, 0.4552, 0.4152], ["Ge", 0.7635, 0.7695, 0.4132], ["Ge", 0.1402, 0.3656, 0.3723], ["Ge", 0.3821, 0.12, 0.3794], ["Ge", 0.1215, 0.8752, 0.3635], ["Ge", 0.3702, 0.6201, 0.3733], ["Ge", 0.6199, 0.3668, 0.3766], ["Ge", 0.8776, 0.1199, 0.3708], ["Ge", 0.614, 0.887, 0.3755], ["Ge", 0.8712, 0.6268, 0.3711], ["Ge", 0.002, 0.2516, 0.332], ["Ge", 0.2582, 0.0065, 0.3319], ["Ge", 0.9932, 0.7464, 0.3283], ["Ge", 0.2508, 0.4987, 0.3301], ["Ge", 0.4959, 0.2448, 0.3329], ["Ge", 0.7473, 0.9968, 0.3311], ["Ge", 0.4995, 0.7499, 0.3335], ["Ge", 0.7448, 0.4959, 0.3334], ["Ge", 0.125, 0.125, 0.2899], ["Ge", 0.375, 0.375, 0.2899], ["Ge", 0.125, 0.625, 0.2899], ["Ge", 0.375, 0.875, 0.2899], ["Ge", 0.625, 0.125, 0.2899], ["Ge", 0.875, 0.375, 0.2899], ["Ge", 0.625, 0.625, 0.2899], ["Ge", 0.875, 0.875, 0.2899], ["Ge", 0.0, 0.0, 0.2485], ["Ge", 0.25, 0.25, 0.2485], ["Ge", 0.0, 0.5, 0.2485], ["Ge", 0.25, 0.75, 0.2485], ["Ge", 0.5, 0.0, 0.2485], ["Ge", 0.75, 0.25, 0.2485], ["Ge", 0.5, 0.5, 0.2485], ["Ge", 0.75, 0.75, 0.2485], ["Ge", 0.125, 0.375, 0.2071], ["Ge", 0.375, 0.125, 0.2071], ["Ge", 0.125, 0.875, 0.2071], ["Ge", 0.375, 0.625, 0.2071], ["Ge", 0.625, 0.375, 0.2071], ["Ge", 0.875, 0.125, 0.2071], ["Ge", 0.625, 0.875, 0.2071], ["Ge", 0.875, 0.625, 0.2071], ["Ge", 0.0, 0.25, 0.1656], ["Ge", 0.25, 0.0, 0.1656], ["Ge", 0.0, 0.75, 0.1656], ["Ge", 0.25, 0.5, 0.1656], ["Ge", 0.5, 0.25, 0.1656], ["Ge", 0.75, 0.0, 0.1656], ["Ge", 0.5, 0.75, 0.1656], ["Ge", 0.75, 0.5, 0.1656], ["Ge", 0.125, 0.125, 0.1242], ["Ge", 0.375, 0.375, 0.1242], ["Ge", 0.125, 0.625, 0.1242], ["Ge", 0.375, 0.875, 0.1242], ["Ge", 0.625, 0.125, 0.1242], ["Ge", 0.875, 0.375, 0.1242], ["Ge", 0.625, 0.625, 0.1242], ["Ge", 0.875, 0.875, 0.1242], ["Ge", 0.9984, 0.0032, 0.0814], ["Ge", 0.2549, 0.2451, 0.0814], ["Ge", 0.9993, 0.4975, 0.0831], ["Ge", 0.252, 0.7495, 0.0872], ["Ge", 0.5001, 0.0022, 0.0785], ["Ge", 0.7527, 0.2493, 0.0827], ["Ge", 0.5061, 0.4978, 0.0837], ["Ge", 0.7544, 0.7473, 0.0808], ["Ge", 0.1311, 0.3761, 0.0431], ["Ge", 0.3713, 0.1291, 0.0331], ["Ge", 0.1295, 0.8679, 0.0466], ["Ge", 0.3843, 0.6354, 0.0483], ["Ge", 0.6302, 0.3747, 0.0416], ["Ge", 0.8804, 0.136, 0.0386], ["Ge", 0.6298, 0.8717, 0.038], ["Ge", 0.8681, 0.6058, 0.0397], ["Ge", 0.026, 0.2532, 0.9954], ["Ge", 0.2703, 0.9543, 0.0014], ["Ge", 0.032, 0.7139, 0.0084], ["Ge", 0.256, 0.5175, 0.0098], ["Ge", 0.4704, 0.304, 0.9959], ["Ge", 0.733, 0.0272, 0.0006], ["Ge", 0.486, 0.7522, 0.9985], ["Ge", 0.7541, 0.4726, 0.9882], ["O", 0.4493, 0.4741, 0.8295], ["O", 0.0056, 0.287, 0.7355], ["O", 0.8158, 0.9185, 0.6024], ["O", 0.894, 0.6675, 0.5309], ["Ta", 0.8566, 0.4629, 0.8387], ["Si", 0.0702, 0.6441, 0.5964], ["O", 0.189, 0.9281, 0.9581], ["O", 0.1813, 0.6812, 0.5685], ["O", 0.9081, 0.3603, 0.8009], ["O", 0.4453, 0.3756, 0.6846], ["O", 0.343, 0.3006, 0.7817], ["Ta", 0.4738, 0.6188, 0.5018], ["O", 0.9871, 0.9744, 0.6533], ["Ta", 0.2052, 0.9586, 0.4809], ["O", 0.6419, 0.1293, 0.9753], ["O", 0.6672, 0.9601, 0.4568], ["Ta", 0.0781, 0.4387, 0.7329], ["O", 0.9195, 0.782, 0.6903], ["O", 0.5605, 0.6499, 0.7853], ["Si", 0.9473, 0.4476, 0.9301], ["O", 0.7696, 0.9093, 0.8961], ["O", 0.2517, 0.7158, 0.9078], ["O", 0.1555, 0.6221, 0.9839], ["O", 0.5917, 0.5338, 0.8943], ["O", 0.8298, 0.9537, 0.968], ["O", 0.5947, 0.9806, 0.5303], ["Ta", 0.2975, 0.4481, 0.81], ["O", 0.0896, 0.1602, 0.8104], ["Si", 0.0238, 0.8813, 0.686], ["Si", 0.5907, 0.6836, 0.7408], ["Ta", 0.4335, 0.0696, 0.8715], ["Si", 0.6989, 0.1272, 0.6905], ["O", 0.5218, 0.7703, 0.4978], ["O", 0.4962, 0.1177, 0.4673], ["O", 0.734, 0.6706, 0.7339], ["O", 0.2722, 0.8591, 0.4398], ["O", 0.7059, 0.4994, 0.8266], ["O", 0.6409, 0.3477, 0.5982], ["O", 0.3021, 0.1184, 0.833], ["O", 0.3502, 0.9766, 0.5097], ["Ta", 0.8973, 0.6611, 0.728], ["Si", 0.8498, 0.9922, 0.9228], ["O", 0.1268, 0.6382, 0.4267], ["O", 0.858, 0.8605, 0.83], ["O", 0.5062, 0.5389, 0.456], ["O", 0.3719, 0.4363, 0.984], ["O", 0.7543, 0.3424, 0.956], ["O", 0.0008, 0.3371, 0.9531], ["O", 0.2152, 0.4231, 0.7038], ["O", 0.518, 0.9358, 0.8593], ["O", 0.0459, 0.9494, 0.7269], ["O", 0.5096, 0.172, 0.8272], ["O", 0.35, 0.3577, 0.4396], ["Ta", 0.0969, 0.6898, 0.9238], ["Ta", 0.9574, 0.3296, 0.4758], ["O", 0.8372, 0.8997, 0.5183], ["Si", 0.1823, 0.6776, 0.5211], ["Ta", 0.8452, 0.8011, 0.5625], ["Si", 0.1833, 0.2011, 0.8429], ["O", 0.6736, 0.9011, 0.7895], ["O", 0.1281, 0.1707, 0.8848], ["O", 0.6251, 0.5489, 0.9769], ["Ta", 0.5007, 0.5169, 0.9377], ["Si", 0.4501, 0.233, 0.6802], ["Ta", 0.3783, 0.1417, 0.7741], ["O", 0.1357, 0.4633, 0.7811], ["Si", 0.597, 0.9397, 0.7522], ["O", 0.4852, 0.012, 0.7691], ["O", 0.1178, 0.6063, 0.6385], ["O", 0.125, 0.1534, 0.9706], ["O", 0.5392, 0.5269, 0.5413], ["O", 0.8267, 0.2486, 0.456], ["Ta", 0.4742, 0.0822, 0.5218], ["Ta", 0.5309, 0.368, 0.564], ["O", 0.5293, 0.139, 0.9074], ["O", 0.1923, 0.204, 0.5904], ["O", 0.0086, 0.2379, 0.5232], ["O", 0.7109, 0.0699, 0.8433], ["O", 0.4349, 0.6891, 0.8606], ["O", 0.9753, 0.7494, 0.5977], ["Ta", 0.0788, 0.0264, 0.7751], ["O", 0.3634, 0.1914, 0.6451], ["Ta", 0.6733, 0.2268, 0.9271], ["Si", 0.6533, 0.1955, 0.8334], ["O", 0.0365, 0.764, 0.8797], ["O", 0.0098, 0.5275, 0.577], ["Ta", 0.8606, 0.237, 0.7623], ["O", 0.0913, 0.5749, 0.5073], ["Si", 0.3341, 0.2102, 0.5997], ["O", 0.7825, 0.0856, 0.6549], ["O", 0.9035, 0.4361, 0.5151], ["O", 0.9412, 0.1068, 0.5951], ["Ta", 0.1407, 0.0585, 0.9261], ["Ta", 0.3756, 0.51, 0.7086], ["Si", 0.3213, 0.6246, 0.8786], ["O", 0.522, 0.5952, 0.7116], ["O", 0.1036, 0.2915, 0.4529], ["O", 0.081, 0.6161, 0.7128], ["O", 0.1606, 0.8056, 0.5036], ["O", 0.5826, 0.1865, 0.6722], ["O", 0.7726, 0.2244, 0.716], ["O", 0.1219, 0.021, 0.5323], ["O", 0.6907, 0.7627, 0.5514], ["O", 0.7156, 0.2407, 0.7936], ["O", 0.0017, 0.768, 0.9606], ["Ta", 0.0663, 0.1416, 0.5611], ["Ta", 0.6808, 0.8544, 0.4997], ["O", 0.9922, 0.9921, 0.9137], ["O", 0.0552, 0.5343, 0.9152], ["O", 0.3023, 0.038, 0.9044], ["O", 0.3566, 0.5167, 0.9076], ["O", 0.8858, 0.8622, 0.4206], ["O", 0.2536, 0.1156, 0.4589], ["O", 0.8878, 0.4064, 0.8893], ["Si", 0.8767, 0.0205, 0.6274], ["O", 0.5558, 0.8186, 0.7307], ["O", 0.9143, 0.0875, 0.7715], ["O", 0.9625, 0.7212, 0.7722], ["O", 0.3468, 0.5267, 0.7606], ["O", 0.5402, 0.247, 0.5279], ["O", 0.5271, 0.3369, 0.9472], ["O", 0.4084, 0.1755, 0.7209], ["O", 0.6626, 0.7359, 0.8516], ["O", 0.6668, 0.019, 0.7198], ["O", 0.0894, 0.8958, 0.808], ["O", 0.6767, 0.2785, 0.872], ["Si", 0.1629, 0.6692, 0.6776], ["O", 0.3003, 0.6378, 0.6829], ["O", 0.2357, 0.0629, 0.7608], ["O", 0.3131, 0.6275, 0.5076], ["O", 0.2386, 0.5795, 0.843], ["O", 0.398, 0.1154, 0.5719], ["O", 0.726, 0.7343, 0.4618], ["Ta", 0.983, 0.7707, 0.8265], ["Si", 0.97, 0.5497, 0.532], ["O", 0.381, 0.3413, 0.5871], ["O", 0.4023, 0.8821, 0.9904], ["O", 0.9091, 0.4968, 0.727], ["O", 0.8062, 0.1287, 0.919], ["O", 0.8685, 0.5342, 0.957], ["O", 0.0576, 0.992, 0.4539], ["O", 0.9362, 0.6035, 0.8349], ["Ta", 0.5661, 0.6037, 0.8389], ["O", 0.1432, 0.8103, 0.6752], ["Ta", 0.6877, 0.9013, 0.846], ["O", 0.9463, 0.4618, 0.4418], ["O", 0.2203, 0.3365, 0.8441], ["O", 0.4597, 0.6751, 0.9546]]}, "structure_after_r2scan": {"lattice_angstrom": [[11.361, 0.0, 0.0], [0.0, 11.361, 0.0], [0.0, 0.0, 34.292]], "sites_fractional": [["Ge", 0.9987, 0.9693, 0.4108], ["Ge", 0.2707, 0.2338, 0.4434], ["Ge", 0.0449, 0.5075, 0.4031], ["Ge", 0.2255, 0.7299, 0.4071], ["Ge", 0.6133, 0.0427, 0.4278], ["Ge", 0.7431, 0.211, 0.4124], ["Ge", 0.4569, 0.4563, 0.4137], ["Ge", 0.78, 0.7729, 0.4164], ["Ge", 0.1609, 0.3471, 0.368], ["Ge", 0.3315, 0.1584, 0.3767], ["Ge", 0.1232, 0.8667, 0.3657], ["Ge", 0.3742, 0.6152, 0.3722], ["Ge", 0.6267, 0.3666, 0.3783], ["Ge", 0.8864, 0.1179, 0.3712], ["Ge", 0.6305, 0.884, 0.3757], ["Ge", 0.8782, 0.6201, 0.3735], ["Ge", 0.0043, 0.2516, 0.3306], ["Ge", 0.2495, 0.0031, 0.3318], ["Ge", 0.992, 0.7438, 0.3288], ["Ge", 0.251, 0.4999, 0.3282], ["Ge", 0.4959, 0.2486, 0.335], ["Ge", 0.7529, 0.9985, 0.3306], ["Ge", 0.5032, 0.7514, 0.3339], ["Ge", 0.7471, 0.4975, 0.3333], ["Ge", 0.125, 0.125, 0.2899], ["Ge", 0.375, 0.375, 0.2899], ["Ge", 0.125, 0.625, 0.2899], ["Ge", 0.375, 0.875, 0.2899], ["Ge", 0.625, 0.125, 0.2899], ["Ge", 0.875, 0.375, 0.2899], ["Ge", 0.625, 0.625, 0.2899], ["Ge", 0.875, 0.875, 0.2899], ["Ge", 0.0, 0.0, 0.2485], ["Ge", 0.25, 0.25, 0.2485], ["Ge", 0.0, 0.5, 0.2485], ["Ge", 0.25, 0.75, 0.2485], ["Ge", 0.5, 0.0, 0.2485], ["Ge", 0.75, 0.25, 0.2485], ["Ge", 0.5, 0.5, 0.2485], ["Ge", 0.75, 0.75, 0.2485], ["Ge", 0.125, 0.375, 0.2071], ["Ge", 0.375, 0.125, 0.2071], ["Ge", 0.125, 0.875, 0.2071], ["Ge", 0.375, 0.625, 0.2071], ["Ge", 0.625, 0.375, 0.2071], ["Ge", 0.875, 0.125, 0.2071], ["Ge", 0.625, 0.875, 0.2071], ["Ge", 0.875, 0.625, 0.2071], ["Ge", 0.0, 0.25, 0.1656], ["Ge", 0.25, 0.0, 0.1656], ["Ge", 0.0, 0.75, 0.1656], ["Ge", 0.25, 0.5, 0.1656], ["Ge", 0.5, 0.25, 0.1656], ["Ge", 0.75, 0.0, 0.1656], ["Ge", 0.5, 0.75, 0.1656], ["Ge", 0.75, 0.5, 0.1656], ["Ge", 0.125, 0.125, 0.1242], ["Ge", 0.375, 0.375, 0.1242], ["Ge", 0.125, 0.625, 0.1242], ["Ge", 0.375, 0.875, 0.1242], ["Ge", 0.625, 0.125, 0.1242], ["Ge", 0.875, 0.375, 0.1242], ["Ge", 0.625, 0.625, 0.1242], ["Ge", 0.875, 0.875, 0.1242], ["Ge", 0.9975, 0.0024, 0.0818], ["Ge", 0.2536, 0.2445, 0.0817], ["Ge", 0.9967, 0.4985, 0.0831], ["Ge", 0.2502, 0.7508, 0.0871], ["Ge", 0.4989, 0.0006, 0.0787], ["Ge", 0.7515, 0.2486, 0.0828], ["Ge", 0.5063, 0.4971, 0.084], ["Ge", 0.7544, 0.7465, 0.081], ["Ge", 0.1252, 0.372, 0.0436], ["Ge", 0.3668, 0.1253, 0.0329], ["Ge", 0.1239, 0.8653, 0.0456], ["Ge", 0.3801, 0.6314, 0.0487], ["Ge", 0.6277, 0.3724, 0.0413], ["Ge", 0.8757, 0.1308, 0.0384], ["Ge", 0.625, 0.8665, 0.0381], ["Ge", 0.8635, 0.6027, 0.0388], ["Ge", 0.0219, 0.246, 0.9965], ["Ge", 0.2665, 0.9503, 0.0018], ["Ge", 0.0281, 0.7092, 0.0082], ["Ge", 0.2502, 0.5129, 0.0111], ["Ge", 0.465, 0.3018, 0.9979], ["Ge", 0.7291, 0.0199, 0.0012], ["Ge", 0.4791, 0.7461, 0.9987], ["Ge", 0.746, 0.4666, 0.9882], ["O", 0.4399, 0.4605, 0.8289], ["O", 0.9995, 0.2698, 0.7361], ["O", 0.8139, 0.901, 0.6037], ["O", 0.8682, 0.6406, 0.5323], ["Ta", 0.8478, 0.4464, 0.8388], ["Si", 0.061, 0.62, 0.5955], ["O", 0.1847, 0.9194, 0.9586], ["O", 0.1761, 0.6468, 0.5678], ["O", 0.9017, 0.3431, 0.8015], ["O", 0.4363, 0.3585, 0.6828], ["O", 0.3382, 0.2857, 0.7807], ["Ta", 0.4613, 0.617, 0.4986], ["O", 0.9847, 0.9639, 0.653], ["Ta", 0.1901, 0.9183, 0.4875], ["O", 0.6355, 0.1195, 0.9757], ["O", 0.7073, 0.9676, 0.4601], ["Ta", 0.0692, 0.4233, 0.7321], ["O", 0.9136, 0.7683, 0.6884], ["O", 0.5555, 0.6343, 0.7844], ["Si", 0.9406, 0.4359, 0.9303], ["O", 0.7641, 0.8976, 0.8961], ["O", 0.2409, 0.7068, 0.9059], ["O", 0.1501, 0.6158, 0.9842], ["O", 0.5804, 0.5229, 0.894], ["O", 0.8217, 0.9434, 0.9681], ["O", 0.5718, 0.9806, 0.5207], ["Ta", 0.2894, 0.4343, 0.809], ["O", 0.0797, 0.1405, 0.8112], ["Si", 0.0186, 0.8667, 0.6849], ["Si", 0.5822, 0.6688, 0.7396], ["Ta", 0.4272, 0.0594, 0.8716], ["Si", 0.6941, 0.111, 0.6906], ["O", 0.518, 0.7649, 0.4983], ["O", 0.4842, 0.0758, 0.4533], ["O", 0.7246, 0.6559, 0.7315], ["O", 0.2613, 0.8259, 0.4462], ["O", 0.6966, 0.4841, 0.8274], ["O", 0.6376, 0.3232, 0.5832], ["O", 0.2951, 0.1044, 0.8324], ["O", 0.3363, 0.9412, 0.5097], ["Ta", 0.8885, 0.6469, 0.726], ["Si", 0.8429, 0.9822, 0.9231], ["O", 0.1312, 0.6186, 0.4268], ["O", 0.8492, 0.8449, 0.8296], ["O", 0.5084, 0.5513, 0.4521], ["O", 0.3652, 0.4302, 0.985], ["O", 0.7449, 0.334, 0.9563], ["O", 0.9932, 0.3256, 0.9536], ["O", 0.2067, 0.4083, 0.7032], ["O", 0.5124, 0.9242, 0.8607], ["O", 0.0393, 0.9314, 0.7265], ["O", 0.5042, 0.1593, 0.8283], ["O", 0.3592, 0.3666, 0.4426], ["Ta", 0.0882, 0.6781, 0.9234], ["Ta", 0.9681, 0.3129, 0.4745], ["O", 0.8372, 0.8865, 0.5207], ["Si", 0.1671, 0.6478, 0.5207], ["Ta", 0.837, 0.7847, 0.5629], ["Si", 0.1757, 0.1849, 0.8426], ["O", 0.6625, 0.8877, 0.7899], ["O", 0.1217, 0.1605, 0.8852], ["O", 0.6187, 0.5452, 0.9757], ["Ta", 0.4923, 0.5088, 0.9381], ["Si", 0.443, 0.216, 0.6781], ["Ta", 0.3667, 0.1273, 0.7715], ["O", 0.1269, 0.4504, 0.7801], ["Si", 0.5891, 0.9256, 0.7518], ["O", 0.4783, 0.0019, 0.7679], ["O", 0.1051, 0.5877, 0.6384], ["O", 0.1197, 0.1441, 0.9719], ["O", 0.5222, 0.5169, 0.5366], ["O", 0.8405, 0.2305, 0.4546], ["Ta", 0.4409, 0.0803, 0.5096], ["Ta", 0.5179, 0.3528, 0.5539], ["O", 0.5202, 0.1314, 0.9079], ["O", 0.1894, 0.1866, 0.5906], ["O", 0.0223, 0.2255, 0.5224], ["O", 0.7062, 0.0567, 0.8434], ["O", 0.4253, 0.6762, 0.859], ["O", 0.9737, 0.7316, 0.595], ["Ta", 0.0679, 0.0089, 0.7749], ["O", 0.3682, 0.1725, 0.6405], ["Ta", 0.6653, 0.2168, 0.9277], ["Si", 0.6475, 0.1822, 0.8337], ["O", 0.0227, 0.7478, 0.8792], ["O", 0.9941, 0.505, 0.5773], ["Ta", 0.8537, 0.2211, 0.7624], ["O", 0.072, 0.5497, 0.5075], ["Si", 0.3333, 0.1952, 0.5954], ["O", 0.7777, 0.0702, 0.655], ["O", 0.8928, 0.41, 0.5131], ["O", 0.9342, 0.0967, 0.5952], ["Ta", 0.1345, 0.05, 0.9269], ["Ta", 0.3673, 0.4936, 0.7071], ["Si", 0.3119, 0.613, 0.8778], ["O", 0.5128, 0.5804, 0.7106], ["O", 0.12, 0.2739, 0.4511], ["O", 0.0737, 0.6028, 0.7125], ["O", 0.1246, 0.7779, 0.507], ["O", 0.5774, 0.1719, 0.6734], ["O", 0.767, 0.209, 0.7158], ["O", 0.1114, 0.9961, 0.5356], ["O", 0.6783, 0.7633, 0.5529], ["O", 0.7081, 0.2265, 0.7934], ["O", 0.9958, 0.7593, 0.9601], ["Ta", 0.0628, 0.1259, 0.5617], ["Ta", 0.6728, 0.8564, 0.5017], ["O", 0.9854, 0.9832, 0.9148], ["O", 0.0499, 0.5212, 0.9155], ["O", 0.2957, 0.0301, 0.9049], ["O", 0.3473, 0.509, 0.9082], ["O", 0.9076, 0.8554, 0.4286], ["O", 0.2914, 0.1463, 0.485], ["O", 0.8797, 0.3948, 0.8898], ["Si", 0.8728, 0.0072, 0.6272], ["O", 0.5458, 0.8045, 0.7308], ["O", 0.9043, 0.0699, 0.7716], ["O", 0.9471, 0.7076, 0.771], ["O", 0.3393, 0.5108, 0.7593], ["O", 0.5134, 0.2404, 0.5138], ["O", 0.5187, 0.3292, 0.9485], ["O", 0.3922, 0.1587, 0.7179], ["O", 0.653, 0.7226, 0.8518], ["O", 0.6622, 0.0024, 0.7197], ["O", 0.0813, 0.878, 0.8075], ["O", 0.6719, 0.2661, 0.872], ["Si", 0.1545, 0.6534, 0.6766], ["O", 0.2919, 0.6212, 0.6814], ["O", 0.2244, 0.0485, 0.7602], ["O", 0.2971, 0.6186, 0.503], ["O", 0.2304, 0.5651, 0.8421], ["O", 0.391, 0.1062, 0.5644], ["O", 0.717, 0.7382, 0.462], ["Ta", 0.9731, 0.754, 0.8256], ["Si", 0.949, 0.5255, 0.5324], ["O", 0.3778, 0.3277, 0.5835], ["O", 0.3988, 0.878, 0.9917], ["O", 0.9018, 0.4818, 0.7266], ["O", 0.7976, 0.1182, 0.9192], ["O", 0.8629, 0.5234, 0.957], ["O", 0.0875, 0.0048, 0.4523], ["O", 0.9268, 0.587, 0.8338], ["Ta", 0.5584, 0.5901, 0.8385], ["O", 0.1377, 0.7949, 0.6738], ["Ta", 0.6799, 0.8886, 0.8465], ["O", 0.9597, 0.4418, 0.4405], ["O", 0.2118, 0.3213, 0.8423], ["O", 0.449, 0.6673, 0.9554]]}, "definitions": "The barrier for holes is the channel's valence edge less the insulator's, and that for electrons is the insulator's conduction edge less the channel's. By our own rule, the glass's valence edge passes over one filled level for every 20 anions, which in oxides usually puts it 0.2 to 0.7 eV under the highest, and with nitrogen can put it further. Its conduction edge passes over up to as many empty levels that are spread over fewer than ten atoms.", "run_times": ["r²SCAN and HSE06 on the channel's crystal in our DFT code (8 atoms): 44 s on 16 vCPUs (Intel Xeon).", "melt, quench and vibrations of the glass with PET-MAD, 6 runs (99 atoms): 1,942 to 2,043 s each on 4 vCPUs (AMD EPYC).", "r²SCAN relaxation of the glass in our DFT code, 6 runs (99 atoms): 217 to 488 s each on 16 vCPUs (AMD EPYC, Intel Xeon).", "levels of the glass in our DFT code, once with HSE06 and twice with dielectric-dependent PBE0, 6 runs (99 atoms): 219 to 528 s each on 16 vCPUs (AMD EPYC, Intel Xeon).", "melt and quench of the insulator on the channel with PET-MAD, 10 runs (236 atoms): 1,180 to 1,805 s each on 16 vCPUs (AMD EPYC).", "r²SCAN relaxation of the stack in our DFT code, 10 runs (236 atoms): 239 to 751 s each on 16 vCPUs (AMD EPYC, Intel Xeon)."]}